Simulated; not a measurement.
{"formula": "K2Te", "space_group": "Fm-3m", "property": "an insulator's optical gap, which is its quasiparticle gap less the exciton's binding", "method": {"name": "G₀W₀ with the Bethe–Salpeter equation, starting from the crystal as relaxed in r²SCAN+rVV10", "program": "dft", "as_run": ["Optical gap by G₀W₀ and the Bethe–Salpeter equation, in the DFT code, from r²SCAN's states on its structure from r²SCAN+rVV10. Spin–orbit coupling, phonons and the ions' screening are left out."], "by_quantity": ["optical gap: G₀W₀ and the Bethe–Salpeter equation, for the lowest exciton, which may be dark or indirect"], "in_general": "The lowest singlet exciton's binding energy is taken off G₀W₀'s gap from r²SCAN, which copper can make 1 eV too low. Spin–orbit coupling, phonons and the ions' screening are left out. The result missed 45 measured optical gaps above 3 eV by 0.4 eV on average, against HSE06's 0.8. It was 0.3 eV too high in d⁰ and f⁰ oxides under 5 eV, probably partly because our basis is incomplete, and averaged 0.3 too low above 5 eV. The DFT code calculates the quasiparticle levels and solves the equation. Our own scripts extrapolate both in k-points and basis, subtract the binding from the gap, and use the Wannier–Mott formula for an exciton that is too wide.", "caveats": ["No parameter was fitted to measurement, but r²SCAN is G₀W₀'s usual start here because it came nearest to measured gaps in tests, which may have included this crystal."]}, "notes": ["Optical gap by G₀W₀ and the Bethe–Salpeter equation, in the DFT code, from r²SCAN's states on its structure from r²SCAN+rVV10. Spin–orbit coupling, phonons and the ions' screening are left out."], "structure": {"cell": {"a": 8.12}, "sites": [["K", "8c", 0.25, 0.25, 0.25], ["Te", "4a", 0, 0, 0]], "relaxed_in": "r²SCAN+rVV10", "starting_structure": "a measured one from the Crystallography Open Database"}, "values": {"optical_gap_by_G₀W₀_and_the_Bethe–Salpeter_equation_in_eV": 3.52, "energy_of_the_lowest_direct_exciton_by_G₀W₀_and_the_Bethe–Salpeter_equation_in_eV": 3.56, "excess_of_the_least_direct_gap_over_the_band_gap_by_G₀W₀_before_the_exciton_in_eV": 0.04, "binding_energy_of_the_exciton_that_the_optical_gap_counts_in_eV": 0.51, "band_gap_by_G₀W₀_before_the_exciton_in_eV": 4.03, "is_found_to_have_a_dark_or_weak_lowest_exciton_with_no_bright_line_within_0.4_eV_(counted_as_no_if_its_brightness_isn't_calculated)": false}, "notes_on_the_results": {"notes": ["Band gap by G₀W₀: 4.03 eV, indirect, from L to Γ. The least direct gap is 4.07 eV, at Γ. Other k-points, in another valley or along a flat band, lie so near an edge in energy that whether the gap is direct is too close to tell. Taken at face value, the valence band is about as high at a point near k = (0.5, 0.5, 0) as at L. Here k is in the reciprocal axes of the conventional cell.", "On r²SCAN's bands, all moved by one shift, the equation binds the lowest singlet exciton by 0.52 eV below the least direct gap, with an electronic permittivity of 2.84 in the random-phase approximation, after numerical corrections to the 0.50 and 0.48 eV that meshes of 343 and 729 k-points give. On G₀W₀'s own levels, by a run on a coarse mesh, that becomes 0.51 eV.", "The lowest singlet (3 states alike) is bright.", "Optical gap: 3.52 eV, with a numerical error of about 0.06 eV. The binding energy is taken off the band gap, which lies a little under the least direct one.", "Spin–orbit coupling narrows r²SCAN's gap by 0.20 eV, which isn't included."], "on_the_method": {"uncertainty_of_the_calculation": {"optical gap": "0.06 eV"}}}, "run_times": {"this_calculation": ["G₀W₀@r²SCAN quasiparticle energies with their ground state, 5 runs (3 atoms): from 5 s (16 k-points, 321 bands, 100 eV screening cutoff) to 17 s (4 k-points, 1,291 bands, 260 eV screening cutoff) on 4 vCPUs (AMD EPYC), summing to 44 s.", "G₀W₀@r²SCAN quasiparticle energies with their ground state (3 atoms, 4 k-points, 2,448 bands, 400 eV screening cutoff): 13 s on 16 vCPUs (AMD EPYC).", "r²SCAN+rVV10 single point with band energies (3 atoms, 4×4×4 k-mesh, bands at 4 k-points): 4 s on 4 vCPUs (AMD EPYC).", "r²SCAN single point, 2 runs (3 atoms): 4 s (4×4×4 k-mesh) and 4 s (7×7×7 k-mesh) on 4 vCPUs (AMD EPYC).", "r²SCAN single point with band energies, 4 runs (3 atoms): from 3 s (4×4×4 k-mesh, bands at 12 k-points) to 6 s (7×7×7 k-mesh, bands at 53 k-points) on 4 vCPUs (AMD EPYC), summing to 17 s.", "r²SCAN DFPT permittivity and Born charges with their ground state (3 atoms, 6×6×6 k-mesh, 6×6×6 k-mesh for the field's response in a reduced basis, 10×10×10 k-mesh for the sum of the electric susceptibility): 42 s on 4 vCPUs (AMD EPYC).", "BSE@r²SCAN singlet and triplet excitons with their ground state and RPA screening, 5 runs (3 atoms): from 3 s (4×4×4 k-mesh, 3 valence and 1 conduction band, 107 empty bands in the screening, 50 eV screening cutoff) to 61 s (9×9×9 k-mesh, 3 valence and 1 conduction band, 107 empty bands in the screening, 50 eV screening cutoff) on 16 vCPUs, summing to 95 s.", "BSE@G₀W₀@r²SCAN singlet exciton with its quasiparticle energies and ground state (3 atoms, 4×4×4 k-mesh, 3 valence and 1 conduction band, 304 empty bands in the screening, 100 eV screening cutoff): 17 s on 16 vCPUs (AMD EPYC).", "r²SCAN+SOC single point with band energies (3 atoms, 4×4×4 k-mesh, with a search for the band edges over many further k-points): 6 s on 16 vCPUs (Intel Xeon).", "Together these used 43 vCPU-minutes."]}}